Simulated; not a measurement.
{"material": "amorphous SiO₂/largely crystalline HfO₂ with an oxide layer of 75% Ta and 25% Cs", "family": "dipole layers between amorphous silica and largely crystalline hafnia", "design": {"dopant": "Ta", "codopant": "Cs", "share": 25}, "added_cations_1e14_per_cm2": {"Cs": 1.81, "Ta": 5.44}, "method": "Learned potentials made this structure. NEP89 quenched the two films, and PET-MAD relaxed them, and then, with every mass set to 25 u, melted the middle of the stack at 5000 K, held it at 3200 K for 4.5 ps, cooled it to 1400 K in 9 ps and then to 100 K, and relaxed it. r²SCAN at 500 eV (PAW, Γ point, dipole correction) then relaxed it for up to 12 steps, towards 0.12 eV/Å. Atoms tagged 0 stayed where the potentials put them, and those tagged 2 moved as one body. The undoped stacks' and crystalline oxides' values were calculated beforehand in the DFT code, with the same PAW files. A threshold shift is the vacuum step of a blank, which is the same stack with a layer of HfO₂, less this stack's.", "check_against_measurements": "This method missed its check: for six elements, differences between mean shifts were 0.32 V off, where 0.25 was allowed and predicting no change gives 0.44. That supports a large change's direction, and not its size. The other quantities are unchecked. No measured shift was compared for Cs.", "limits": "There is no silicon channel, gate metal or fixed charge, and the layer was put at the interface by hand. The potentials have no explicit long-range electrostatics. PET-MAD's energies favour large dipoles more than r²SCAN's do, so it probably exaggerates differences between layers. The slab's free faces can set its gap. The melt's height is fixed by an assumed volume for each oxide, which the added thickness mostly repeats.", "note": "This is one small glass. Its step scatters from glass to glass by 0.6 to 1.2 V, depending on the layer, so only the mean of many is a prediction. A state's shares are as the DFT code divides it among the atoms, and another division would give other shares.", "zero_of_the_shifts": "The blank only adds HfO₂ to HfO₂, which should shift nothing, yet its vacuum step lies 0.26 ± 0.05 V from that of the stack with no layer, for an unknown cause. So the zero of these shifts is unsure by about that much, and those from the blank were mostly more negative than the measured ones.", "threshold_shift_of_all_cells_V": {"mean": -0.837, "standard_error": 0.093, "cells": 128, "mean_from_the_stack_with_no_layer": -0.572}, "r2SCAN": {"vacuum_step_hafnia_less_silica_eV": -1.916, "slab_gap_eV": 3.379, "highest_filled_state_shares": {"Si": 0.04, "O": 0.95, "Hf": 0.0, "Ta": 0.01, "Cs": 0.0}, "lowest_empty_state_shares": {"Si": 0.0, "O": 0.35, "Hf": 0.08, "Ta": 0.58, "Cs": 0.0}, "threshold_shift_V": 0.498, "largest_force_left_eV_per_angstrom": 0.44, "dopants": {"Cs": {"effective_coordination_number": 7.22, "oxygen_bond_angstrom": 3.309, "share_of_its_oxygens_on_Si": 0.6, "share_of_its_oxygens_on_Hf": 0.33}, "Ta": {"effective_coordination_number": 5.27, "oxygen_bond_angstrom": 1.962, "share_of_its_oxygens_on_Si": 0.4, "share_of_its_oxygens_on_Hf": 0.36}}, "Si_O_Si_bridges": 43, "oxygens_on_one_Si": 10, "O_O_bonds": 0}, "structure_from_the_learned_potentials": {"cell_angstrom": [10.5, 10.5, 30.0], "elements": "Si O O Si Si Si Si O O Si Si O Si O O O O O O Si O O Si O O O O Si O Si O Si O O O O O O Si O O O Si O Si O Si Si O Si O Si Si O O Si O O O O O O O Si O Si O O O O O O O O O Hf Hf Hf O O O Hf O Hf O Hf O Hf Hf Hf O O O Hf O O Hf Hf O O Hf Hf O O O Hf O O Hf O O Hf O O O O O Hf Hf O O Hf O O Hf O O Hf Hf O O O O O O O O O O O Hf O O O O Ta Cs O O O O O Ta O O Ta O O Ta O O Ta O O Ta Cs O O", "tags": "000110000011010101110110011001011111011101001111100011011110010010101010121212222212222122112112112121211122111211212122112212222111211211211122111111111111111111111111", "positions_angstrom": [[0.76, 0.581, 5.976], [4.452, 4.374, 8.142], [8.65, 3.185, 6.865], [3.105, 0.65, 10.86], [9.889, 4.771, 10.613], [4.683, 7.5, 6.676], [5.706, 1.906, 6.069], [0.191, 9.733, 6.683], [2.17, 0.05, 5.324], [8.631, 1.666, 6.276], [6.188, 7.143, 10.636], [4.631, 7.13, 10.279], [9.533, 9.768, 7.825], [9.371, 2.877, 13.282], [4.379, 6.017, 6.063], [0.369, 3.622, 11.209], [1.183, 1.844, 6.901], [10.389, 1.054, 11.708], [8.602, 4.764, 11.638], [6.17, 1.607, 13.046], [5.341, 3.475, 5.804], [5.732, 10.154, 9.373], [5.233, 6.203, 13.175], [3.704, 10.429, 7.579], [3.813, 7.754, 8.031], [3.801, 10.388, 15.578], [0.009, 6.278, 10.682], [9.352, 4.511, 7.469], [2.787, 3.875, 6.165], [2.446, 6.561, 13.567], [4.206, 8.718, 5.685], [8.156, 3.909, 12.956], [9.976, 10.15, 9.313], [7.692, 5.077, 20.652], [4.636, 2.023, 13.429], [6.421, 0.627, 11.799], [7.197, 1.58, 5.526], [6.513, 8.6, 11.272], [3.268, 4.225, 9.36], [6.241, 6.137, 11.902], [8.646, 0.603, 7.519], [1.368, 2.753, 13.495], [1.56, 3.396, 7.113], [2.054, 3.38, 8.658], [3.273, 7.164, 9.44], [2.31, 5.006, 13.249], [0.84, 7.555, 11.24], [0.204, 2.511, 12.405], [2.088, 7.912, 10.25], [7.62, 7.162, 7.824], [9.89, 1.242, 5.283], [4.726, 0.668, 8.609], [5.696, 9.949, 10.99], [4.116, 9.985, 11.403], [8.622, 8.436, 7.821], [0.257, 10.338, 10.696], [7.145, 6.822, 9.367], [3.908, 1.478, 9.708], [3.582, 3.925, 10.962], [9.582, 4.357, 9.065], [0.354, 4.46, 6.834], [10.481, 8.912, 11.414], [4.675, 0.869, 5.349], [4.265, 4.461, 6.518], [6.463, 0.904, 14.489], [3.661, 10.243, 5.954], [2.631, 5.712, 9.304], [8.454, 5.859, 7.24], [1.275, 7.318, 12.782], [5.608, 1.663, 7.686], [6.907, 2.96, 12.607], [6.298, 7.531, 6.937], [2.389, 1.556, 20.84], [6.627, 1.554, 24.715], [10.193, 8.536, 20.997], [5.189, 1.552, 23.189], [6.259, 1.65, 19.126], [10.444, 5.048, 23.185], [6.301, 10.301, 22.902], [9.072, 5.046, 24.653], [3.775, 6.808, 22.71], [10.439, 1.552, 23.186], [10.162, 1.55, 21.027], [5.186, 8.554, 23.195], [3.773, 10.306, 22.707], [7.774, 10.301, 24.287], [9.033, 3.292, 22.702], [3.651, 6.731, 20.588], [7.777, 6.8, 24.287], [7.778, 3.297, 24.285], [10.181, 10.291, 19.1], [7.52, 3.232, 18.88], [3.816, 8.558, 24.667], [1.013, 5.038, 19.302], [10.364, 6.816, 19.018], [9.027, 6.802, 22.702], [3.528, 10.316, 20.605], [8.733, 10.314, 20.591], [1.375, 8.553, 24.714], [10.204, 5.104, 21.001], [2.524, 6.802, 24.291], [8.796, 3.312, 20.549], [6.31, 3.3, 22.894], [2.417, 8.507, 20.651], [7.265, 10.233, 19.092], [3.671, 3.306, 20.574], [1.061, 3.3, 22.894], [6.633, 5.048, 24.715], [0.906, 1.561, 19.396], [2.303, 3.232, 18.98], [4.205, 8.14, 16.973], [2.526, 3.3, 24.288], [5.072, 6.748, 19.163], [3.253, 2.862, 15.268], [1.053, 6.802, 22.901], [4.928, 8.57, 21.073], [1.051, 10.303, 22.901], [8.887, 6.839, 20.56], [2.522, 10.303, 24.291], [9.068, 8.552, 24.657], [7.579, 7.018, 18.988], [6.268, 8.497, 19.498], [3.817, 1.553, 24.663], [3.782, 3.299, 22.706], [6.376, 5.088, 19.107], [6.302, 6.803, 22.903], [1.38, 5.05, 24.714], [10.438, 8.553, 23.187], [5.193, 5.05, 23.19], [6.957, 5.33, 17.112], [5.032, 3.437, 19.068], [2.427, 6.676, 18.794], [9.024, 10.303, 22.7], [4.933, 5.038, 21.066], [4.937, 1.461, 20.841], [6.628, 8.551, 24.717], [2.19, 10.425, 18.957], [7.661, 8.553, 20.974], [1.375, 1.556, 24.716], [7.664, 1.58, 20.735], [0.949, 8.605, 19.273], [10.269, 3.345, 19.13], [3.821, 5.051, 24.659], [9.067, 1.547, 24.66], [0.95, 1.862, 17.163], [6.157, 5.035, 15.476], [9.31, 7.178, 16.008], [4.345, 5.453, 16.466], [2.21, 6.86, 15.163], [7.788, 4.704, 14.338], [1.789, 0.017, 10.226], [3.624, 1.544, 17.408], [2.362, 2.977, 16.933], [5.815, 3.234, 15.71], [6.062, 1.145, 17.138], [3.335, 9.84, 17.315], [2.687, 1.717, 11.923], [1.703, 4.861, 17.141], [3.186, 3.328, 12.883], [2.419, 5.039, 20.743], [6.03, 6.726, 14.504], [3.02, 6.643, 16.869], [4.627, 9.884, 18.866], [4.839, 4.681, 13.632], [4.951, 1.53, 15.656], [8.746, 2.026, 16.134], [1.755, 8.684, 17.264], [3.888, 7.1, 13.035]]}, "structure_after_r2SCAN": {"cell_angstrom": [10.5, 10.5, 30.0], "elements": "Si O O Si Si Si Si O O Si Si O Si O O O O O O Si O O Si O O O O Si O Si O Si O O O O O O Si O O O Si O Si O Si Si O Si O Si Si O O Si O O O O O O O Si O Si O O O O O O O O O Hf Hf Hf O O O Hf O Hf O Hf O Hf Hf Hf O O O Hf O O Hf Hf O O Hf Hf O O O Hf O O Hf O O Hf O O O O O Hf Hf O O Hf O O Hf O O Hf Hf O O O O O O O O O O O Hf O O O O Ta Cs O O O O O Ta O O Ta O O Ta O O Ta O O Ta Cs O O", "tags": "000110000011010101110110011001011111011101001111100011011110010010101010121212222212222122112112112121211122111211212122112212222111211211211122111111111111111111111111", "positions_angstrom": [[0.76, 0.581, 5.976], [4.452, 4.374, 8.142], [8.65, 3.185, 6.865], [3.277, 0.544, 10.959], [9.996, 4.924, 10.513], [4.683, 7.5, 6.676], [5.706, 1.906, 6.069], [0.191, 9.733, 6.683], [2.17, 0.05, 5.324], [8.631, 1.666, 6.276], [6.283, 7.147, 10.593], [4.733, 7.23, 10.25], [9.533, 9.768, 7.825], [9.429, 2.976, 13.062], [4.379, 6.017, 6.063], [0.492, 3.798, 11.109], [1.183, 1.844, 6.901], [10.44, 1.186, 11.509], [8.779, 5.053, 11.599], [6.533, 1.734, 12.762], [5.341, 3.475, 5.804], [5.779, 10.107, 9.271], [5.311, 6.16, 13.062], [3.704, 10.429, 7.579], [3.813, 7.754, 8.031], [4.512, 10.414, 15.386], [0.065, 6.446, 10.429], [9.352, 4.511, 7.469], [2.787, 3.875, 6.165], [2.526, 6.483, 13.449], [4.206, 8.718, 5.685], [8.238, 4.017, 12.713], [10.095, 10.104, 9.283], [8.33, 5.096, 20.475], [5.07, 2.046, 13.392], [6.628, 0.624, 11.618], [7.197, 1.58, 5.526], [6.716, 8.585, 11.206], [3.294, 4.194, 9.371], [6.324, 6.09, 11.802], [8.646, 0.603, 7.519], [1.428, 2.729, 13.312], [1.56, 3.396, 7.113], [2.054, 3.38, 8.658], [3.351, 7.174, 9.456], [2.418, 4.922, 13.233], [0.918, 7.619, 11.145], [0.276, 2.627, 12.224], [2.188, 7.996, 10.218], [7.62, 7.162, 7.824], [9.89, 1.242, 5.283], [4.726, 0.668, 8.609], [5.866, 9.912, 10.882], [4.314, 9.856, 11.382], [8.622, 8.436, 7.821], [0.359, 10.384, 10.655], [7.204, 6.759, 9.34], [3.985, 1.429, 9.783], [3.636, 3.8, 10.936], [9.582, 4.357, 9.065], [0.354, 4.46, 6.834], [10.598, 8.988, 11.466], [4.675, 0.869, 5.349], [4.265, 4.461, 6.518], [7.185, 1.24, 14.192], [3.661, 10.243, 5.954], [2.714, 5.71, 9.435], [8.454, 5.859, 7.24], [1.302, 7.176, 12.655], [5.608, 1.663, 7.686], [7.076, 3.092, 12.097], [6.298, 7.531, 6.937], [3.037, 1.548, 20.636], [7.292, 1.573, 24.481], [10.83, 8.565, 20.784], [5.854, 1.572, 22.955], [6.921, 1.693, 18.873], [11.109, 5.067, 22.951], [6.966, 10.321, 22.668], [9.737, 5.066, 24.419], [4.44, 6.827, 22.476], [11.104, 1.571, 22.952], [10.795, 1.573, 20.815], [5.851, 8.573, 22.961], [4.438, 10.325, 22.472], [8.439, 10.32, 24.053], [9.698, 3.312, 22.468], [4.259, 6.773, 20.368], [8.442, 6.82, 24.053], [8.442, 3.317, 24.051], [10.816, 10.318, 18.896], [8.144, 3.307, 18.653], [4.481, 8.577, 24.433], [1.619, 5.049, 19.112], [10.952, 6.835, 18.833], [9.692, 6.822, 22.468], [4.188, 10.337, 20.366], [9.367, 10.338, 20.36], [2.04, 8.572, 24.48], [10.842, 5.108, 20.795], [3.189, 6.822, 24.057], [9.431, 3.342, 20.327], [6.975, 3.32, 22.66], [3.052, 8.551, 20.443], [7.891, 10.257, 18.884], [4.308, 3.321, 20.35], [1.726, 3.319, 22.66], [7.298, 5.068, 24.481], [1.549, 1.573, 19.2], [2.919, 3.256, 18.826], [4.643, 8.106, 16.745], [3.191, 3.319, 24.054], [5.652, 6.794, 18.951], [3.385, 2.867, 14.946], [1.718, 6.821, 22.667], [5.58, 8.616, 20.845], [1.716, 10.323, 22.666], [9.508, 6.848, 20.336], [3.187, 10.323, 24.057], [9.733, 8.572, 24.423], [8.161, 6.992, 18.795], [6.904, 8.512, 19.278], [4.482, 1.572, 24.429], [4.447, 3.318, 22.472], [6.963, 5.129, 18.967], [6.967, 6.822, 22.669], [2.045, 5.069, 24.48], [11.103, 8.572, 22.953], [5.858, 5.069, 22.956], [7.315, 5.41, 16.898], [5.652, 3.444, 18.848], [2.943, 6.759, 18.638], [9.688, 10.322, 22.466], [5.598, 5.063, 20.822], [5.593, 1.463, 20.59], [7.293, 8.571, 24.483], [2.831, 10.434, 18.725], [8.305, 8.567, 20.741], [2.04, 1.575, 24.482], [8.3, 1.616, 20.48], [1.548, 8.607, 19.082], [10.885, 3.353, 18.918], [4.486, 5.07, 24.425], [9.732, 1.566, 24.426], [1.595, 1.872, 17.015], [6.326, 5.113, 15.393], [9.402, 7.73, 14.615], [4.595, 5.585, 16.247], [2.302, 6.914, 15.01], [7.837, 4.661, 14.146], [1.917, 0.026, 10.314], [4.275, 1.583, 17.168], [2.991, 2.993, 16.753], [5.818, 3.353, 15.819], [6.848, 1.158, 16.851], [3.931, 9.831, 17.092], [3.018, 1.486, 12.179], [2.188, 4.884, 17.017], [3.352, 3.241, 12.917], [3.075, 5.073, 20.527], [6.16, 6.749, 14.332], [3.229, 6.747, 16.676], [5.271, 9.887, 18.59], [4.972, 4.645, 13.524], [5.649, 1.512, 15.452], [9.46, 2.698, 15.972], [2.281, 8.706, 17.034], [3.952, 7.029, 12.89]]}, "run_times": ["melt and quench of 2 cells with the learned potential PET-MAD, 64 runs (168 atoms): 2,110 to 6,771 s each on 4 vCPUs (AMD EPYC, Intel Xeon).", "r²SCAN relaxation, 128 runs (168 atoms): 144 to 1,174 s each on 16 vCPUs (AMD EPYC, Intel Xeon).", "HSE06 single point, 4 runs (168 atoms): 467 to 1,101 s each on 16 vCPUs (AMD EPYC)."]}